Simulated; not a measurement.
{"formula": "VMo2S4", "space_group": "C2/m", "property": "surface energy and work function", "of": {"face": "(0 0 1)", "terminations": ["S, with V at 0.12 Å beneath it as cut", "Mo, with S at 0.73 Å beneath it as cut"]}, "method": {"name": "r²SCAN on a slab", "program": "dft", "known_error": "In our r²SCAN tests on four faces of Fe and Ni, work functions were 0.25 to 1.0 eV too low, and Fe's mean surface energy matched measurement; other magnets' are untested."}, "notes": ["Those differ slightly, which adds to the error of any difference between the runs, and can by itself fail a check.", "The slab was started in the crystal's magnetic order, and no other was tried at the face.", "The surface stress is rough: in our test on one face of a metal, it went from 0.8 to 1.9 N/m with the mesh and the thickness.", "The moments are sizes, for each element's outermost atoms, however deep those lie. Each is within a sphere whose radius is about 0.4 of its atom's shortest bond, so a change in that bond at the face changes the value by that alone.", "The cut breaks 14.1 Mo–S (2.56 to 2.61 Å), 4.7 V–Mo (3.11 Å) and 4.7 V–S (2.47 Å) bonds per nm², for the two new faces together.", "The slab's two sides differ, so its energy and stress are their means, and any pair of numbers is in the order of the terminations.", "The slab is bare and stoichiometric. A learned potential (PET-OMat) chose its cut and starting positions, from which r²SCAN relaxed it, with its middle held. A reconstruction may have been missed, and no other thickness was tried.", "The remaining notes are on the crystal's structure and ground state.", "r²SCAN can choose the wrong magnetic order, or give one to a crystal that really has none."], "caution": "Some of these results are doubtful; see the notes after them.", "structure": {"cell": {"a": 13.027, "b": 3.256, "c": 5.961, "beta": 113.74}, "sites": [["V", "2a", 0, 0, 0], ["Mo", "4i", 0.2571, 0, 0.3153], ["S", "4i", 0.1087, 0, 0.4484], ["S", "4i", 0.3616, 0, 0.0229]], "relaxed_in": "r²SCAN", "starting_structure": "a measured one from the Crystallography Open Database", "slab": {"atoms": 28, "thickness_A": 10.9, "surface_cell": {"a": 6.51, "b": 6.71, "gamma": 76.1}}}, "values": {"mean_surface_energy_J_per_m2": 1.35, "work_function_eV": [5.02, 3.97], "mean_tensile_surface_stress_averaged_over_directions_N_per_m": 0.1, "outer_atoms_move_out_from_slab_middle_A": [{"S": 0.0}, {"Mo": -0.26}], "moment_within_spheres_of_topmost_atoms_μB": [{"V": 1.57, "Mo": 0.39}, {"V": 2.07, "Mo": 0.55}], "their_moment_within_spheres_in_the_crystal_μB": [{"V": 2.12, "Mo": 0.4}, {"V": 2.12, "Mo": 0.4}]}, "ground_state": {"method": "r²SCAN", "program": "dft", "energy_above_hull_meV_per_atom": 21, "magnetic_order": "antiferromagnetic"}, "notes_on_the_results": {"notes": ["The slab has a gap of 0.14 eV, at whose middle the Fermi level is taken.", "Another cut of this face gives 1.28 J/m², as the mean of its two sides.", "Another cut of this face, which the learned potential puts about as low or lower, wasn't calculated to the end or failed a check.", "The remaining notes are on the crystal's structure and ground state.", "In its magnetic order, a distortion strains the crystal by up to 0.2%, which is averaged out in the structure that is given.", "Calculated moments can open a gap as narrow as this crystal's in one that is really a metal, as r²SCAN's do in TaSe₂, though a real gap may also be wider."]}, "run_times": {"this_property": ["The learned potential PET-OMat, first guess at the structure, which DFT may not use (14 atoms): 7 s on 4 vCPUs (AMD EPYC).", "The learned potential PET-OMat, screening and relaxations of candidate slabs, 4 runs: from 68 s (at most 96 atoms, 1 face) to 3.4 min (at most 96 atoms, 14 faces) on 16 vCPUs (AMD EPYC), summing to 7.7 min.", "r²SCAN relaxation in a fixed cell, 6 runs (spin-polarised, cell with vacuum): from 49 s (28 atoms, 36 k-points, 6 steps) to 4.2 min (28 atoms, 42 k-points, 6 steps) on 16 vCPUs (AMD EPYC), summing to 15 min.", "r²SCAN single point, 8 runs (spin-polarised): from 59 s (14 atoms, 972 k-points) to 5.2 min (28 atoms, 90 k-points, cell with vacuum) on 16 vCPUs (AMD EPYC), summing to 17 min.", "r²SCAN single point with band energies, 2 runs (28 atoms, bands at 20 k-points, spin-polarised, cell with vacuum): 71 s (72 k-points) and 2.1 min (81 k-points) on 16 vCPUs (AMD EPYC).", "r²SCAN single point, 2 runs (spin-polarised, cell with vacuum): 5.2 min (28 atoms, 81 k-points) and 21 min (56 atoms, 45 k-points) on 16 vCPUs (AMD EPYC).", "r²SCAN single point with band energies (56 atoms, 45 k-points, bands at 17 k-points, spin-polarised, cell with vacuum): 22 min on 16 vCPUs (AMD EPYC).", "Together these used 24 vCPU-hours.", "These runs were for 6 cuts of its faces together."]}}